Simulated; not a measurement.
{"formula": "BaNi2P4", "space_group": "I4/mmm", "property": "surface energy and work function", "of": {"face": "(2 1 1)", "termination": "NiP, with BaP2 at 0.66 Å beneath it as cut"}, "method": {"name": "r²SCAN on a slab", "program": "dft", "known_error": "In our r²SCAN tests, work functions were 0.2 eV too low on average and up to 0.7 (37 faces of 16 crystals), and five elements' mean surface energies within 21% of measurement; compounds' are untested."}, "notes": ["The slab has no spin, so any moment that Ni would take up at the face is left out.", "The surface stress is rough: in our test on one face of a metal, it went from 0.8 to 1.9 N/m with the mesh and the thickness.", "The cut breaks 21.2 Ba–P (3.28 to 3.68 Å), 4.2 Ni–P (2.21 Å) and 4.2 P–P (2.25 Å) bonds per nm², for the two new faces together.", "The slab is bare and stoichiometric. A learned potential (PET-OMat) chose its cut and starting positions, from which r²SCAN relaxed it. A reconstruction may have been missed, and no other thickness was tried."], "values": {"surface_energy_J_per_m2": 0.65, "work_function_eV": 3.87, "tensile_surface_stress_averaged_over_directions_N_per_m": -0.4, "outer_atoms_move_out_from_slab_middle_A": {"Ni": -0.35, "P": -0.17}}, "structure": {"cell": {"a": 6.538, "c": 5.744}, "sites": [["Ba", "2a", 0, 0, 0], ["Ni", "4d", 0, 0.5, 0.25], ["P", "8j", 0.257, 0.5, 0]], "relaxed_in": "r²SCAN", "starting_structure": "a calculated one from the Materials Project", "slab": {"atoms": 28, "thickness_A": 10.4, "surface_cell": {"a": 5.44, "b": 8.7, "gamma": 95.9}}}, "ground_state": {"method": "r²SCAN", "program": "dft", "energy_above_hull_meV_per_atom": 0, "magnetic_order": "none"}, "run_times": {"this_property": ["The learned potential PET-OMat, first guess at the structure, which DFT may not use (7 atoms): 10 s on 4 vCPUs (AMD EPYC).", "The learned potential PET-OMat, screening and relaxations of candidate slabs, 3 runs (at most 112 atoms): from 56 s (1 face) to 4.6 min (12 faces) on 16 vCPUs (AMD EPYC), summing to 6.6 min.", "r²SCAN relaxation in a fixed cell, 4 runs (cell with vacuum, 5 steps): from 42 s (28 atoms, 49 k-points) to 72 s (56 atoms, 30 k-points) on 16 vCPUs (AMD EPYC), summing to 3.7 min.", "r²SCAN single point, 6 runs: from 28 s (14 atoms, 1,008 k-points) to 70 s (42 atoms, 60 k-points, cell with vacuum) on 16 vCPUs (AMD EPYC), summing to 5.1 min.", "r²SCAN single point, 2 runs (7 atoms): 63 s (1,750 k-points) and 64 s (1,600 k-points) on 4 vCPUs (AMD EPYC).", "Together these used 4.3 vCPU-hours.", "These runs were for 4 cuts of its faces together."]}}